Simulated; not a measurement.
{"formula": "Ca4Te3Se", "space_group": "Cmmm", "property": "band gap under pressure", "method": {"name": "r²SCAN+rVV10, from cells of slightly less and more volume with the shape and atoms relaxed, at 0 K", "program": "dft", "known_error": "In our tests of r²SCAN on nine mostly stiff crystals without moments, the gap's dE/d ln V was on average 1.0 eV from the measured one and its dE/dP 7 meV per GPa, though a soft crystal's error per GPa can be many times that."}, "notes": ["The slopes leave out spin–orbit coupling, which can change them.", "The remaining notes are on the crystal's structure and ground state.", "The gap in r²SCAN+rVV10 is typically 20 to 30% too narrow, by our tests.", "With spin–orbit coupling a gap in r²SCAN+rVV10 is usually too narrow, so it needn't be nearer the real one than the gap without."], "values": {"gap_slope_with_pressure_meV_per_GPa": -64.0, "gap_slope_with_log_volume_eV": 2.82, "least_direct_gap_slope_with_log_volume_eV": 2.82, "hydrostatic_bulk_modulus_GPa": 44.1}, "structure": {"cell": {"a": 8.831, "b": 12.479, "c": 4.412}, "sites": [["Ca", "4g", 0.2392, 0, 0], ["Ca", "4j", 0, 0.2441, 0.5], ["Te", "2c", 0.5, 0, 0.5], ["Te", "4e", 0.25, 0.25, 0], ["Se", "2d", 0, 0, 0.5]], "relaxed_in": "r²SCAN+rVV10", "starting_structure": "a calculated one from the Alexandria database"}, "ground_state": {"method": "r²SCAN+rVV10", "program": "dft", "energy_above_hull_meV_per_atom": 21, "band_gap_eV": 1.86, "band_gap_with_spin_orbit_eV": 1.62, "magnetic_order": "none"}, "notes_on_the_results": {"notes": ["With 2% less and more volume (steps of 0.02 in ln V), and the shape and atoms relaxed, the pressure changes by +0.92 and −0.85 GPa, which is a bulk modulus of 44.1 GPa. Each 1% of volume changes a by 0.33%, b by 0.34% and c by 0.33%.", "The r²SCAN+rVV10 gap changes by −58 meV when squeezed and by +55 meV when stretched, so dE/d ln V is 2.82 eV and dE/dP is −64.0 meV per GPa.", "The gap stays direct, so the least direct gap has nearly the same slope."]}, "run_times": {"this_property": ["r²SCAN+rVV10 relaxation in a fixed cell, 6 runs (8 atoms, 144 k-points): from 7 s (1 step) to 14 s (3 steps) on 16 vCPUs, summing to 54 s.", "r²SCAN+rVV10 single point with band energies, 3 runs (8 atoms, bands at 31 k-points): from 9 s (54 k-points) to 9 s (45 k-points) on 4 vCPUs (AMD EPYC), summing to 27 s.", "Together these used 16 vCPU-minutes."]}}